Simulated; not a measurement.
{"formula": "YbOBr", "space_group": "P4/nmm", "property": "band gap", "method": {"name": "HSE06, without phonons or spin–orbit coupling", "program": "dft", "known_error": "We have no test on such magnets, and in our tests on 44 magnetic insulators of 3d metals HSE06 missed the measured gap by 0.7 eV on average."}, "notes": ["HSE06 with spin–orbit coupling isn't set up here for magnets.", "Spin–orbit coupling, which is left out, splits a partly filled f shell, and may change this gap markedly.", "The remaining notes are on the crystal's structure and ground state.", "r²SCAN binds trivalent Yb too weakly, by about 0.6 eV for each Yb atom beyond its usual error, and divalent YbCl₂ by 0.4, in our tests against measurement. It also puts Yb's filled 4f levels too high, which narrows the gap of a compound of divalent Yb or closes it.", "The ground state's two gaps alone don't show whether spin–orbit coupling has inverted the bands.", "r²SCAN+rVV10 can choose the wrong magnetic order, or give one to a crystal that really has none."], "caution": "The crystal's structure or ground state is in some doubt; see the notes after the results.", "values": {"band_gap_eV": 3.61, "gap_type": "direct", "valence_top_at": "Γ", "conduction_bottom_at": "Γ", "least_direct_gap_eV": 3.61, "band_gap_with_spin_orbit_eV": null}, "structure": {"origin_choice": 2, "cell": {"a": 3.746, "c": 8.318}, "sites": [["Yb", "2c", 0.25, 0.25, 0.1362], ["O", "2a", 0.75, 0.25, 0], ["Br", "2c", 0.25, 0.25, 0.6687]], "relaxed_in": "r²SCAN+rVV10", "starting_structure": "a measured one from the Crystallography Open Database"}, "ground_state": {"method": "r²SCAN+rVV10", "program": "dft", "energy_above_hull_meV_per_atom": 5, "band_gap_eV": 0.28, "band_gap_with_spin_orbit_eV": 0.19, "magnetic_order": "ferromagnetic", "kind_of_order_is_decided_in_this_method": false}, "notes_on_the_results": {"notes": ["Both edges belong to the minority spin.", "The conduction bands are as low at Z, to within 0.01 eV.", "The remaining notes are on the crystal's structure and ground state.", "The crystal lies 5 meV per atom above another structure of this formula, one built by analogy with a form of YbOCl, in space group R-3m.", "The magnetic order is undecided, since the lowest states are too close to rank with confidence."]}, "run_times": {"this_property": ["HSE06 single point (6 atoms, 64 k-points, spin-polarised): 29 s on 16 vCPUs (AMD EPYC)."]}}